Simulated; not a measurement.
{"formula": "La3BiPO", "space_group": "P2_1/m", "property": "plasma frequency and Fermi velocity", "method": {"name": "r²SCAN+rVV10", "program": "The DFT code and BoltzTraP2 26.3.1", "known_error": "In our tests on 28 metals, its plasma frequencies missed the measured ones by 13% in the median and were mostly too high, most of all in the magnets Fe and FeSn, at 1.7 and 2.6 times the measured."}, "notes": ["BoltzTraP2 interpolated the bands from 444 irreducible k-points. The sums over the Fermi surface are at 300 K, without spin–orbit coupling. The plasma frequency is Drude's, unscreened. All electrons are taken to have one mean free path λ, which isn't calculated. Correlations that make electrons heavier are left out."], "structure": {"cell": {"a": 9.048, "b": 4.308, "c": 9.363, "beta": 102.77}, "sites": [["La", "2e", 0.0685, 0.25, 0.337], ["La", "2e", 0.3293, 0.25, 0.9767], ["La", "2e", 0.6151, 0.25, 0.3516], ["Bi", "2e", 0.6778, 0.25, 0.7291], ["P", "2e", 0.1578, 0.25, 0.6568], ["O", "2e", 0.5863, 0.25, 0.0921]], "relaxed_in": "r²SCAN+rVV10", "starting_structure": "a calculated one from the Alexandria database"}, "values": {"plasma_frequency_eV": 2.09, "rms_fermi_velocity_1e5_m_per_s": 3.39, "resistivity_times_mean_free_path_1e-16_ohm_m2": 40.1, "lowest_plasma_frequency_eV": 1.65, "highest_plasma_frequency_eV": 2.33, "resistivity_times_mean_free_path_along_best_axis_1e-16_ohm_m2": 31.9, "resistivity_times_mean_free_path_along_worst_axis_1e-16_ohm_m2": 58.9}, "ground_state": {"method": "r²SCAN+rVV10", "program": "dft", "energy_above_hull_meV_per_atom": 47, "magnetic_order": "none"}, "notes_on_the_results": {"notes": ["The plasma frequency is 2.33 eV at 9° from the normal to the bc plane, 2.21 along b and 1.65 at 9° from c, with a root mean square of 2.09. On their own k-mesh, these sums have 0.43 states per eV and atom at the Fermi level.", "The resistivity times λ is 31.9 × 10⁻¹⁶ Ω m² at 14° from the normal to the bc plane, 37.8 along b and 58.9 at 14° from c, with a harmonic mean of 40.1."]}, "run_times": {"this_property": ["r²SCAN+rVV10 single point with band energies, 5 runs (12 atoms, 144 k-points): from 21 s (bands at 64 k-points) to 37 s (bands at 320 k-points) on 16 vCPUs (AMD EPYC), summing to 2.5 min.", "BoltzTraP2, band interpolation and Boltzmann transport, 3 runs (12 atoms, 4 bands): from 2 s (64 irreducible k-points) to 3 s (444 irreducible k-points) on 4 vCPUs (AMD EPYC), summing to 7 s.", "Together these used 40 vCPU-minutes."]}}